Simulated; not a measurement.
{"series": "A molecule breaks one of a surface atom's bonds (the proton's relay: none; the surface: Si₀.₅Ge₀.₅(100)-(2×1), with one Cl on each dimer atom; the site: 3; the bond: to *Ge (a back bond); the atom's end groups: Cl₂; the atom's bonds to the solid: 2; the earlier steps: 1 × Cl₂)", "what_changes": "the etchant", "about": "These values are gathered from the members' own records, and the series may have further members that aren't given here. A pair of members is compared in the methods that have both. The methods disagree on it if two put it in opposite orders, each by more than any stated margin, and it's otherwise too close to tell if one is within that margin. Signs are counted likewise. A percentage is null where the mean size is within the margin. Agreement between methods doesn't show that they're right.", "quantities": [{"quantity": "the barrier from the lowest earlier minimum on the surface to the saddle, in eV", "methods_and_checks": ["Plane-wave PAW DFT on slabs in the DFT code, with no zero-point terms. A learned potential proposed the structures, r²SCAN+rVV10 converged them, and any other method is a single point on those. Where 17 saddles from the same search were set against experiments, mostly for small molecules on silicon and metals, r²SCAN+rVV10's energy from the gas was off by 0.38 eV on average (70% of their mean size), and too low in 16. Against seven measured activation energies of eliminations from silanes, halodisilanes and germanes in the gas, r²SCAN+rVV10 with zero-point terms was off by 0.18 eV on average (8%), and missed our mark on the changes between like reactions (0.28 eV off, or about 100% of their mean size). On those molecules ωB97M-V (7%) and CCSD(T) (5%) met our marks. The highest step of one atom's removal didn't predict the measured activation energies of eight whole etches of Si and SiO₂, and missed our mark. Three of those, all by halogens or their atoms, had a stage for which no path to a stable product was found, and the other five were off by 0.8 eV on average (about 80%). RPBE has no dispersion term, so can put a state that dispersion binds, as it does a large adsorbed molecule, far too high. The methods' agreement is therefore also counted without it. A value “on a cluster” is a hybrid's on the slab, corrected to the named method on a cluster that is cut from it, and so isn't independent of that hybrid's."], "members": [{"member": "Cl₂", "note": "Its own record lists a doubt. Its layer is crowded, and the value includes that strain or its relief.", "r²SCAN+rVV10": 0.45, "CCSD(T) on a cluster": 0.48, "HSE06-D3(BJ)": 0.52, "rev-vdW-DF2": 0.43, "RPBE": 1.0, "ωB97M-V": 0.48}, {"member": "HCl", "note": "Its own record lists a doubt. Its layer is crowded, and the value includes that strain or its relief.", "r²SCAN+rVV10": 1.23, "CCSD(T) on a cluster": 1.56, "HSE06-D3(BJ)": 1.32, "rev-vdW-DF2": 1.06, "RPBE": 1.35, "ωB97M-V on a cluster": 1.41}], "agreement": {"margin": 0.03, "all methods but CCSD(T) on a cluster and RPBE and ωB97M-V on a cluster": {"on_each_member's_sign": {"agree": 2, "disagree": 0}, "on_each_pair's_order": {"agree": 1, "disagree": 0}}, "all methods": {"on_each_member's_sign": {"agree": 2, "disagree": 0}, "on_each_pair's_order": {"agree": 1, "disagree": 0}}, "HSE06-D3(BJ) against r²SCAN+rVV10": {"on_each_member's_sign": {"agree": 2, "disagree": 0}, "on_each_pair's_order": {"agree": 1, "disagree": 0}, "mean_difference": 0.08, "mean_absolute_difference_as_percent_of_the_mean_size": 9.5, "mean_absolute_difference_in_changes_between_members_as_percent_of_their_mean_size": 2.6}, "rev-vdW-DF2 against r²SCAN+rVV10": {"on_each_member's_sign": {"agree": 2, "disagree": 0}, "on_each_pair's_order": {"agree": 1, "disagree": 0}, "mean_difference": -0.095, "mean_absolute_difference_as_percent_of_the_mean_size": 11.3, "mean_absolute_difference_in_changes_between_members_as_percent_of_their_mean_size": 19.2}, "CCSD(T) on a cluster against r²SCAN+rVV10": {"on_each_member's_sign": {"agree": 2, "disagree": 0}, "on_each_pair's_order": {"agree": 1, "disagree": 0}, "mean_difference": 0.18, "mean_absolute_difference_as_percent_of_the_mean_size": 21.4, "mean_absolute_difference_in_changes_between_members_as_percent_of_their_mean_size": 38.5}, "RPBE against r²SCAN+rVV10": {"on_each_member's_sign": {"agree": 2, "disagree": 0}, "on_each_pair's_order": {"agree": 1, "disagree": 0}, "mean_difference": 0.335, "mean_absolute_difference_as_percent_of_the_mean_size": 39.9, "mean_absolute_difference_in_changes_between_members_as_percent_of_their_mean_size": 55.1}}}, {"quantity": "the largest rise on the whole way from the reactants to the products, any desorption included, in eV", "methods_and_checks": ["Plane-wave PAW DFT on slabs in the DFT code, with no zero-point terms. A learned potential proposed the structures, r²SCAN+rVV10 converged them, and any other method is a single point on those. Where 17 saddles from the same search were set against experiments, mostly for small molecules on silicon and metals, r²SCAN+rVV10's energy from the gas was off by 0.38 eV on average (70% of their mean size), and too low in 16. Against seven measured activation energies of eliminations from silanes, halodisilanes and germanes in the gas, r²SCAN+rVV10 with zero-point terms was off by 0.18 eV on average (8%), and missed our mark on the changes between like reactions (0.28 eV off, or about 100% of their mean size). On those molecules ωB97M-V (7%) and CCSD(T) (5%) met our marks. The highest step of one atom's removal didn't predict the measured activation energies of eight whole etches of Si and SiO₂, and missed our mark. Three of those, all by halogens or their atoms, had a stage for which no path to a stable product was found, and the other five were off by 0.8 eV on average (about 80%). RPBE has no dispersion term, so can put a state that dispersion binds, as it does a large adsorbed molecule, far too high. The methods' agreement is therefore also counted without it. A value “on a cluster” is a hybrid's on the slab, corrected to the named method on a cluster that is cut from it, and so isn't independent of that hybrid's."], "members": [{"member": "Cl₂", "note": "Its own record lists a doubt. Its layer is crowded, and the value includes that strain or its relief.", "r²SCAN+rVV10": 0.45, "CCSD(T) on a cluster": 0.48, "HSE06-D3(BJ)": 0.52, "rev-vdW-DF2": 0.43, "RPBE": 1.11, "ωB97M-V": 0.48}, {"member": "HCl", "note": "Its own record lists a doubt. Its layer is crowded, and the value includes that strain or its relief.", "r²SCAN+rVV10": 1.23, "CCSD(T) on a cluster": 1.56, "HSE06-D3(BJ)": 1.32, "rev-vdW-DF2": 1.06, "RPBE": 1.35, "ωB97M-V on a cluster": 1.41}], "agreement": {"margin": 0.03, "all methods but CCSD(T) on a cluster and RPBE and ωB97M-V on a cluster": {"on_each_member's_sign": {"agree": 2, "disagree": 0}, "on_each_pair's_order": {"agree": 1, "disagree": 0}}, "all methods": {"on_each_member's_sign": {"agree": 2, "disagree": 0}, "on_each_pair's_order": {"agree": 1, "disagree": 0}}, "HSE06-D3(BJ) against r²SCAN+rVV10": {"on_each_member's_sign": {"agree": 2, "disagree": 0}, "on_each_pair's_order": {"agree": 1, "disagree": 0}, "mean_difference": 0.08, "mean_absolute_difference_as_percent_of_the_mean_size": 9.5, "mean_absolute_difference_in_changes_between_members_as_percent_of_their_mean_size": 2.6}, "rev-vdW-DF2 against r²SCAN+rVV10": {"on_each_member's_sign": {"agree": 2, "disagree": 0}, "on_each_pair's_order": {"agree": 1, "disagree": 0}, "mean_difference": -0.095, "mean_absolute_difference_as_percent_of_the_mean_size": 11.3, "mean_absolute_difference_in_changes_between_members_as_percent_of_their_mean_size": 19.2}, "CCSD(T) on a cluster against r²SCAN+rVV10": {"on_each_member's_sign": {"agree": 2, "disagree": 0}, "on_each_pair's_order": {"agree": 1, "disagree": 0}, "mean_difference": 0.18, "mean_absolute_difference_as_percent_of_the_mean_size": 21.4, "mean_absolute_difference_in_changes_between_members_as_percent_of_their_mean_size": 38.5}, "RPBE against r²SCAN+rVV10": {"on_each_member's_sign": {"agree": 2, "disagree": 0}, "on_each_pair's_order": {"agree": 1, "disagree": 0}, "mean_difference": 0.39, "mean_absolute_difference_as_percent_of_the_mean_size": 46.4, "mean_absolute_difference_in_changes_between_members_as_percent_of_their_mean_size": 69.2}}}, {"quantity": "the saddle's energy from the gas, in eV", "methods_and_checks": ["Plane-wave PAW DFT on slabs in the DFT code, with no zero-point terms. A learned potential proposed the structures, r²SCAN+rVV10 converged them, and any other method is a single point on those. Where 17 saddles from the same search were set against experiments, mostly for small molecules on silicon and metals, r²SCAN+rVV10's energy from the gas was off by 0.38 eV on average (70% of their mean size), and too low in 16. Against seven measured activation energies of eliminations from silanes, halodisilanes and germanes in the gas, r²SCAN+rVV10 with zero-point terms was off by 0.18 eV on average (8%), and missed our mark on the changes between like reactions (0.28 eV off, or about 100% of their mean size). On those molecules ωB97M-V (7%) and CCSD(T) (5%) met our marks. The highest step of one atom's removal didn't predict the measured activation energies of eight whole etches of Si and SiO₂, and missed our mark. Three of those, all by halogens or their atoms, had a stage for which no path to a stable product was found, and the other five were off by 0.8 eV on average (about 80%). RPBE has no dispersion term, so can put a state that dispersion binds, as it does a large adsorbed molecule, far too high. The methods' agreement is therefore also counted without it. A value “on a cluster” is a hybrid's on the slab, corrected to the named method on a cluster that is cut from it, and so isn't independent of that hybrid's."], "members": [{"member": "Cl₂", "note": "Its own record lists a doubt. Its layer is crowded, and the value includes that strain or its relief.", "r²SCAN+rVV10": 0.29, "CCSD(T) on a cluster": 0.3, "HSE06-D3(BJ)": 0.32, "rev-vdW-DF2": 0.29, "RPBE": 1.11, "ωB97M-V": 0.29}, {"member": "HCl", "note": "Its own record lists a doubt. Its layer is crowded, and the value includes that strain or its relief. ", "r²SCAN+rVV10": 0.95, "CCSD(T) on a cluster": 1.32, "HSE06-D3(BJ)": 1.03, "rev-vdW-DF2": 0.76, "RPBE": 1.21, "ωB97M-V on a cluster": 1.15}], "agreement": {"margin": 0.03, "all methods but CCSD(T) on a cluster and RPBE and ωB97M-V on a cluster": {"on_each_member's_sign": {"agree": 2, "disagree": 0}, "on_each_pair's_order": {"agree": 1, "disagree": 0}}, "all methods": {"on_each_member's_sign": {"agree": 2, "disagree": 0}, "on_each_pair's_order": {"agree": 1, "disagree": 0}}, "HSE06-D3(BJ) against r²SCAN+rVV10": {"on_each_member's_sign": {"agree": 2, "disagree": 0}, "on_each_pair's_order": {"agree": 1, "disagree": 0}, "mean_difference": 0.055, "mean_absolute_difference_as_percent_of_the_mean_size": 8.9, "mean_absolute_difference_in_changes_between_members_as_percent_of_their_mean_size": 7.6}, "rev-vdW-DF2 against r²SCAN+rVV10": {"on_each_member's_sign": {"agree": 2, "disagree": 0}, "on_each_pair's_order": {"agree": 1, "disagree": 0}, "mean_difference": -0.095, "mean_absolute_difference_as_percent_of_the_mean_size": 15.3, "mean_absolute_difference_in_changes_between_members_as_percent_of_their_mean_size": 28.8}, "CCSD(T) on a cluster against r²SCAN+rVV10": {"on_each_member's_sign": {"agree": 2, "disagree": 0}, "on_each_pair's_order": {"agree": 1, "disagree": 0}, "mean_difference": 0.19, "mean_absolute_difference_as_percent_of_the_mean_size": 30.6, "mean_absolute_difference_in_changes_between_members_as_percent_of_their_mean_size": 54.5}, "RPBE against r²SCAN+rVV10": {"on_each_member's_sign": {"agree": 2, "disagree": 0}, "on_each_pair's_order": {"agree": 1, "disagree": 0}, "mean_difference": 0.54, "mean_absolute_difference_as_percent_of_the_mean_size": 87.1, "mean_absolute_difference_in_changes_between_members_as_percent_of_their_mean_size": 84.8}}}, {"quantity": "the adsorption energy, in eV", "methods_and_checks": ["Plane-wave PAW DFT on slabs in the DFT code, with no zero-point terms. A learned potential proposed the structures, r²SCAN+rVV10 converged them, and any other method is a single point on those. Where 17 saddles from the same search were set against experiments, mostly for small molecules on silicon and metals, r²SCAN+rVV10's energy from the gas was off by 0.38 eV on average (70% of their mean size), and too low in 16. Against seven measured activation energies of eliminations from silanes, halodisilanes and germanes in the gas, r²SCAN+rVV10 with zero-point terms was off by 0.18 eV on average (8%), and missed our mark on the changes between like reactions (0.28 eV off, or about 100% of their mean size). On those molecules ωB97M-V (7%) and CCSD(T) (5%) met our marks. The highest step of one atom's removal didn't predict the measured activation energies of eight whole etches of Si and SiO₂, and missed our mark. Three of those, all by halogens or their atoms, had a stage for which no path to a stable product was found, and the other five were off by 0.8 eV on average (about 80%). RPBE has no dispersion term, so can put a state that dispersion binds, as it does a large adsorbed molecule, far too high. The methods' agreement is therefore also counted without it. A value “on a cluster” is a hybrid's on the slab, corrected to the named method on a cluster that is cut from it, and so isn't independent of that hybrid's."], "members": [{"member": "Cl₂", "note": "Its own record lists a doubt. Its layer is crowded, and the value includes that strain or its relief.", "r²SCAN+rVV10": -0.16, "CCSD(T) on a cluster": -0.18, "HSE06-D3(BJ)": -0.2, "rev-vdW-DF2": -0.14, "RPBE": 0.12, "ωB97M-V": -0.19}, {"member": "HCl", "note": "Its own record lists a doubt. Its layer is crowded, and the value includes that strain or its relief. ", "r²SCAN+rVV10": -0.28, "CCSD(T) on a cluster": -0.24, "HSE06-D3(BJ)": -0.29, "rev-vdW-DF2": -0.3, "RPBE": -0.14, "ωB97M-V on a cluster": -0.26}], "agreement": {"margin": 0.03, "all methods but CCSD(T) on a cluster and RPBE and ωB97M-V on a cluster": {"on_each_member's_sign": {"agree": 2, "disagree": 0}, "on_each_pair's_order": {"agree": 1, "disagree": 0}}, "all methods": {"on_each_member's_sign": {"agree": 1, "disagree": 1}, "on_each_pair's_order": {"agree": 1, "disagree": 0}}, "HSE06-D3(BJ) against r²SCAN+rVV10": {"on_each_member's_sign": {"agree": 2, "disagree": 0}, "on_each_pair's_order": {"agree": 1, "disagree": 0}, "mean_difference": -0.025, "mean_absolute_difference_as_percent_of_the_mean_size": 11.4, "mean_absolute_difference_in_changes_between_members_as_percent_of_their_mean_size": 25.0}, "rev-vdW-DF2 against r²SCAN+rVV10": {"on_each_member's_sign": {"agree": 2, "disagree": 0}, "on_each_pair's_order": {"agree": 1, "disagree": 0}, "mean_difference": 0.0, "mean_absolute_difference_as_percent_of_the_mean_size": 9.1, "mean_absolute_difference_in_changes_between_members_as_percent_of_their_mean_size": 33.3}, "CCSD(T) on a cluster against r²SCAN+rVV10": {"on_each_member's_sign": {"agree": 2, "disagree": 0}, "on_each_pair's_order": {"agree": 1, "disagree": 0}, "mean_difference": 0.01, "mean_absolute_difference_as_percent_of_the_mean_size": 13.6, "mean_absolute_difference_in_changes_between_members_as_percent_of_their_mean_size": 50.0}, "RPBE against r²SCAN+rVV10": {"on_each_member's_sign": {"agree": 1, "disagree": 1}, "on_each_pair's_order": {"agree": 1, "disagree": 0}, "mean_difference": 0.21, "mean_absolute_difference_as_percent_of_the_mean_size": 95.5, "mean_absolute_difference_in_changes_between_members_as_percent_of_their_mean_size": 116.7}}}, {"quantity": "the reaction energy, in eV", "methods_and_checks": ["Plane-wave PAW DFT on slabs in the DFT code, with no zero-point terms. A learned potential proposed the structures, r²SCAN+rVV10 converged them, and any other method is a single point on those. Where 17 saddles from the same search were set against experiments, mostly for small molecules on silicon and metals, r²SCAN+rVV10's energy from the gas was off by 0.38 eV on average (70% of their mean size), and too low in 16. Against seven measured activation energies of eliminations from silanes, halodisilanes and germanes in the gas, r²SCAN+rVV10 with zero-point terms was off by 0.18 eV on average (8%), and missed our mark on the changes between like reactions (0.28 eV off, or about 100% of their mean size). On those molecules ωB97M-V (7%) and CCSD(T) (5%) met our marks. The highest step of one atom's removal didn't predict the measured activation energies of eight whole etches of Si and SiO₂, and missed our mark. Three of those, all by halogens or their atoms, had a stage for which no path to a stable product was found, and the other five were off by 0.8 eV on average (about 80%). RPBE has no dispersion term, so can put a state that dispersion binds, as it does a large adsorbed molecule, far too high. The methods' agreement is therefore also counted without it. A value “on a cluster” is a hybrid's on the slab, corrected to the named method on a cluster that is cut from it, and so isn't independent of that hybrid's."], "members": [{"member": "Cl₂", "note": "Its own record lists a doubt. Its layer is crowded, and the value includes that strain or its relief.", "r²SCAN+rVV10": -2.4, "CCSD(T) on a cluster": -2.29, "HSE06-D3(BJ)": -2.28, "rev-vdW-DF2": -2.18, "RPBE": -1.27, "ωB97M-V": -2.43}, {"member": "HCl", "note": "Its own record lists a doubt. Its layer is crowded, and the value includes that strain or its relief. This value counts from a form of the surface 0.09 eV below the prepared one in r²SCAN+rVV10. ", "r²SCAN+rVV10": -0.64, "CCSD(T) on a cluster": -0.62, "HSE06-D3(BJ)": -0.57, "rev-vdW-DF2": -0.42, "RPBE": 0.18, "ωB97M-V on a cluster": -0.69}], "agreement": {"margin": 0.03, "all methods but CCSD(T) on a cluster and RPBE and ωB97M-V on a cluster": {"on_each_member's_sign": {"agree": 2, "disagree": 0}, "on_each_pair's_order": {"agree": 1, "disagree": 0}}, "all methods": {"on_each_member's_sign": {"agree": 1, "disagree": 1}, "on_each_pair's_order": {"agree": 1, "disagree": 0}}, "HSE06-D3(BJ) against r²SCAN+rVV10": {"on_each_member's_sign": {"agree": 2, "disagree": 0}, "on_each_pair's_order": {"agree": 1, "disagree": 0}, "mean_difference": 0.095, "mean_absolute_difference_as_percent_of_the_mean_size": 6.3, "mean_absolute_difference_in_changes_between_members_as_percent_of_their_mean_size": 2.8}, "rev-vdW-DF2 against r²SCAN+rVV10": {"on_each_member's_sign": {"agree": 2, "disagree": 0}, "on_each_pair's_order": {"agree": 1, "disagree": 0}, "mean_difference": 0.22, "mean_absolute_difference_as_percent_of_the_mean_size": 14.5, "mean_absolute_difference_in_changes_between_members_as_percent_of_their_mean_size": 0.0}, "CCSD(T) on a cluster against r²SCAN+rVV10": {"on_each_member's_sign": {"agree": 2, "disagree": 0}, "on_each_pair's_order": {"agree": 1, "disagree": 0}, "mean_difference": 0.065, "mean_absolute_difference_as_percent_of_the_mean_size": 4.3, "mean_absolute_difference_in_changes_between_members_as_percent_of_their_mean_size": 5.1}, "RPBE against r²SCAN+rVV10": {"on_each_member's_sign": {"agree": 1, "disagree": 1}, "on_each_pair's_order": {"agree": 1, "disagree": 0}, "mean_difference": 0.975, "mean_absolute_difference_as_percent_of_the_mean_size": 64.1, "mean_absolute_difference_in_changes_between_members_as_percent_of_their_mean_size": 17.6}}}]}